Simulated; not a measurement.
{"formula": "WN", "space_group": "Pm-3m", "property": "surface energy and work function", "of": {"face": "(1 1 0)", "termination": "half a plane of W2N2, with WN at 1.45 Å beneath it as cut"}, "method": {"name": "r²SCAN on a slab", "program": "dft", "known_error": "In our r²SCAN tests, work functions were 0.2 eV too low on average and up to 0.7 (37 faces of 16 crystals), and five elements' mean surface energies within 21% of measurement; compounds' are untested."}, "notes": ["The surface stress is rough: in our test on one face of a metal, it went from 0.8 to 1.9 N/m with the mesh and the thickness.", "The cut leaves half of one plane on each side, and a face that ends in a whole plane can have very different values.", "The cut breaks 33.6 W–W (2.90 Å) and 16.8 W–N (2.05 Å) bonds per nm², for the two new faces together.", "The slab is bare and stoichiometric. A learned potential (PET-OMat) chose its cut and starting positions, from which r²SCAN relaxed it. A reconstruction may have been missed, and no other thickness was tried.", "The values leave out spin–orbit coupling."], "values": {"surface_energy_J_per_m2": 2.46, "work_function_eV": 3.87, "tensile_surface_stress_averaged_over_directions_N_per_m": 1.6, "outer_atoms_move_out_from_slab_middle_A": {"W": -0.29, "N": 0.12}}, "measured": ["Measured on WN (phase not stated): work function 5 eV.", "Measured on WN (phase not stated): work function 5 eV (capacitor top electrode material)."], "structure": {"cell": {"a": 4.101}, "sites": [["W", "3c", 0, 0.5, 0.5], ["N", "3d", 0.5, 0, 0]], "relaxed_in": "r²SCAN", "starting_structure": "a calculated one from the Open Quantum Materials Database", "slab": {"atoms": 30, "thickness_A": 14.5, "surface_cell": {"a": 4.1, "b": 5.8, "gamma": 90.0}}}, "ground_state": {"method": "r²SCAN", "program": "dft", "energy_above_hull_meV_per_atom": 0, "magnetic_order": "none"}, "run_times": {"this_property": ["The learned potential PET-OMat, first guess at the structure, which DFT may not use (6 atoms): 9 s on 4 vCPUs (AMD EPYC).", "The learned potential PET-OMat, screening and relaxations of candidate slabs, 3 runs (at most 112 atoms): from 39 s (1 face) to 2.3 min (7 faces) on 16 vCPUs, summing to 3.8 min.", "r²SCAN relaxation in a fixed cell, 3 runs (cell with vacuum): from 14 s (24 atoms, 81 k-points, 6 steps) to 2.7 min (60 atoms, 28 k-points, 9 steps) on 16 vCPUs (AMD EPYC), summing to 3.8 min.", "r²SCAN single point, 4 runs: from 16 s (24 atoms, 196 k-points, cell with vacuum) to 1.9 min (60 atoms, 60 k-points, cell with vacuum) on 16 vCPUs (AMD EPYC), summing to 3.8 min.", "r²SCAN single point, 2 runs (6 atoms): 19 s (3,136 k-points) and 41 s (3,220 k-points) on 4 vCPUs (AMD EPYC).", "Together these used 3.1 vCPU-hours.", "These runs were for 3 cuts of its faces together."]}}